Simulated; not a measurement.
{"formula": "SrCaAg2Cl6", "space_group": "R3", "property": "refractive index and optical absorption", "method": {"name": "r²SCAN+rVV10 by independent particles, moved to HSE06's gap, without excitons, local fields, phonons or spin–orbit coupling", "program": "dft", "known_error": "In our tests on 54 crystals with direct gaps over 1.2 eV, it missed the refractive index measured below the gap by 3% on average, while Abbe numbers were about a quarter too high, and absorption near the edge was often only half the measured."}, "notes": ["The onsets rest on HSE06's gap, which is too narrow in such halides, and leave out excitons, which lower a real edge and so take back part of that error. In our tests on five, that gap lay from 1.5 eV under the measured edge of absorption to 0.3 above it.", "The remaining notes are on the crystal's structure and ground state.", "r²SCAN+rVV10 puts Cu's and Ag's filled d levels too high, so such a compound's gap is typically 1 to 2 eV too narrow, and can close."], "structure": {"cell": {"a": 6.932, "c": 18.966}, "sites": [["Ag", "3a", 0, 0, 0], ["Ag", "3a", 0, 0, 0.4943], ["Sr", "3a", 0, 0, 0.1947], ["Ca", "3a", 0, 0, 0.6906], ["Cl", "9b", 0.0213, 0.3125, 0.5971], ["Cl", "9b", 0.0146, 0.6657, 0.7611]], "relaxed_in": "r²SCAN+rVV10", "starting_structure": "a calculated one from the Alexandria database"}, "values": {"refractive_index_at_long_wavelengths": 1.77, "electronic_permittivity": 3.14, "refractive_index_at_589_nm": 1.8, "birefringence_at_long_wavelengths": 0.005, "birefringence_at_589_nm": 0.004, "abbe_number": 38, "onset_of_direct_absorption_at_1_per_μm_eV": 5.24, "onset_above_band_gap_eV": 1.17, "onset_of_direct_absorption_at_10_per_μm_eV": 5.75, "direct_absorption_at_589_nm_per_μm": 0, "efficiency_of_an_ideal_solar_cell_0.5_μm_thick_by_direct_absorption_percent": 0.0}, "ground_state": {"method": "r²SCAN+rVV10", "program": "dft", "energy_above_hull_meV_per_atom": 46, "magnetic_order": "none"}, "notes_on_the_results": {"notes": ["Every transition is moved up by 1.01 eV, which makes the least direct gap 4.07 eV, as in HSE06. That is also its band gap.", "The transition across r²SCAN+rVV10's least direct gap, at Γ, is forbidden or nearly so: its Kane energy 2|p|²/m is under 0.01 eV. The first transition at that point whose mean Kane energy is 1 eV or more lies 1.54 eV higher.", "Direct absorption that is under 1 per μm, but can still matter in a thick piece, begins at the least direct gap of 4.07 eV.", "The polarisations' onsets lie close together: their spread, from where one reaches 1 per μm to where all do, is 0.05 eV.", "Up to 11 eV, the mean ε₂, smoothed by 0.1 eV, has a peak of 4.2 at 10.1 eV."]}, "run_times": {"this_property": ["HSE06 single point with band energies (10 atoms, 25 k-points, bands at 2 k-points): 25 s on 16 vCPUs (Intel Xeon).", "r²SCAN+rVV10 single point with independent-particle optics (10 atoms, 4×4×4 k-mesh, 108 bands, k·p interpolation between the k-points): 63 s on 4 vCPUs (Intel Xeon).", "r²SCAN+rVV10 single point with independent-particle optics (10 atoms, 4×4×4 k-mesh, 1 k-point for the optics, 32 empty bands): 56 s on 4 vCPUs (Intel Xeon).", "Together these used 15 vCPU-minutes."]}}